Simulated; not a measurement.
{"formula": "PaO(OH)Se", "space_group": "P2_1/m", "property": "spin–orbit splittings at the band edges", "method": {"name": "r²SCAN with spin–orbit coupling", "program": "dft", "known_error": "In our tests on 11 semiconductors with no atom heavier than tellurium, r²SCAN's split-off energies were typically 5% under the measured ones (in Carrier and Wei, arXiv:cond-mat/0403409), while its gaps are usually too narrow, and its spin splittings have had only one test against measurement (Sakano et al., arXiv:1205.3005)."}, "notes": ["The bands, and so the gap, were made self-consistent with spin–orbit coupling, with no atom moved.", "The crystal has an inversion, which with time reversal keeps every level twofold, so no band's spins are split.", "Coordinates of k are in the reciprocal axes of the conventional cell.", "The remaining notes are on the crystal's structure and ground state.", "Few compounds of Pa have been made, so a missing competing phase is likelier than usual.", "The ground state's two gaps alone don't show whether spin–orbit coupling has inverted the bands.", "Where empty 5f levels set the gap, that in r²SCAN can be far narrower than a hybrid functional's, and we haven't tested it against measurement.", "With spin–orbit coupling a gap in r²SCAN is usually too narrow, unless the bands are inverted, so it needn't be nearer the real one than the gap without."], "caution": "Some of these results are doubtful; see the notes after them.", "values": {"r²SCAN_gap_without_the_coupling_eV": 0.55, "r²SCAN_gap_with_the_coupling_eV": 0.3, "valence_top_at": "Γ", "conduction_bottom_at": "near k = (0.17, 0.5, 0.08)", "valence_spin_splitting_meV": 0, "valence_spin_splitting_coefficient_α_eV_Å": 0, "conduction_spin_splitting_meV": 0, "conduction_spin_splitting_coefficient_α_eV_Å": 0}, "structure": {"cell": {"a": 5.473, "b": 3.729, "c": 6.79, "beta": 101.69}, "sites": [["Pa", "2e", 0.1743, 0.25, 0.2187], ["O", "2e", 0.0628, 0.25, 0.8857], ["O", "2e", 0.6088, 0.25, 0.8685], ["H", "2e", 0.428, 0.25, 0.8278], ["Se", "2e", 0.7364, 0.25, 0.4332]], "relaxed_in": "r²SCAN", "starting_structure": "a calculated one from the Alexandria database"}, "ground_state": {"method": "r²SCAN", "program": "dft", "energy_above_hull_meV_per_atom": 58, "magnetic_order": "none"}, "notes_on_the_results": {"notes": ["In so narrow a gap the coupling may have inverted the bands, which this calculation doesn't check.", "Without the coupling, neither edge is a threefold level that lies clear of the other bands, so no split-off energy is given."]}, "run_times": {"this_property": ["r²SCAN+SOC single point with band energies (10 atoms, 100 k-points, with a search for the band edges over many further k-points): 7 s on 16 vCPUs (AMD EPYC)."]}}